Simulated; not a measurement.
{"material": "amorphous Be₂Tm₂O₅ on GaN", "family": "amorphous insulators on GaN and silicon carbide", "design": {"channel": "GaN", "host": "Tm", "guest": "Be", "share": 0.5, "nitrogen": 0}, "what": "one periodic stack of amorphous Be₂Tm₂O₅ and GaN(0001), with two interfaces", "formula": "Be28Ga120Tm28H18N120O79", "method": "Quenched from the melt with the learned potential PET-MAD, and partly relaxed in r²SCAN (our DFT code) with the channel's inner planes held. The barriers use this stack's line-up, HSE06 edges for the channel, and dielectric-dependent PBE0 edges for the vibrating glass. The channel is two mirrored halves, whose backs are capped with hydrogen and face each other across a gap.", "check_against_measurements": {"summary": "Barriers for holes were compared with 18 photoemission values from three groups, mostly of simple oxides on GaN. A change of insulator within one group's values was 0.63 eV off, against 1.03 eV for predicting no change, but among the metal oxides alone it was hardly better than predicting no change. Barriers for electrons failed the same check (1.6 eV off, no better than no change), and oxynitrides, the interface's own dipole and the other properties are unchecked.", "properties": {"barrier for holes": {"bar": "missed, with an error in a change of 0.63 eV, where 0.5 was allowed and predicting no change gives 1.03", "least_change_taken_as_resolved": "0.65 eV"}}, "failed": {"barrier for electrons": "an error in a change of 1.63 eV, against a bar of 0.50 and 1.60 for predicting no change"}}, "known_limit": "Against 12 measured cases on GaN and SiC, ten of this method's conduction edges were within about 0.8 eV, as often high as low. MgO's was about 3 eV too low, and that of an oxide of Al and Ti 1.5 eV too high. So a change in the barrier for electrons between insulators was no better than predicting none. Where our DFT code holds a lanthanide's 4f shell in the core, it uses pslibrary's PAW files with an added f projector. That projector was set by agreement with VASP, so a repeat in VASP isn't wholly independent.", "caveats": ["The learned potential treated Tm as Lu. DFT has Tm with its 4f shell in the core, so the edges leave out any 4f levels.", "By our own rule, a cell is partly crystallised if its cations' strongest Bragg peak is over half a perfect crystal's. Glassy ones have 0.15 to 0.4 of it, and some lie between.", "The hybrid's gaps of these glasses can miss those of real films by about 2 eV either way. Silica's is 9.9 eV against a measured 8.9 (Afanas'ev and Stesmans, 2000), and MgO's barriers on GaN are 2.3 eV for holes and 0.1 for electrons, against a measured 1.2 and 2.8 (Supardan and colleagues, 2019)."], "quench_ps": 13.8, "partly_crystallised": false, "strongest_bragg_peak_of_the_cations": 0.133, "barriers_ev": {"electrons": 1.966, "holes": 1.295}, "r2scan_gap_at_one_k_point_ev": 2.398, "largest_force_left_ev_angstrom": 0.083, "structure_from_learned_potential": {"lattice_angstrom": [[9.567, 5.524, 0.0], [-9.567, 5.524, 0.0], [0.0, 0.0, 45.033]], "sites_fractional": [["Ga", 0.9999, 0.494, 0.6227], ["Ga", 0.1697, 0.8387, 0.6251], ["Ga", 0.9972, 0.9966, 0.6222], ["Ga", 0.1631, 0.3252, 0.6216], ["Ga", 0.3243, 0.6611, 0.6244], ["Ga", 0.3305, 0.1683, 0.6204], ["Ga", 0.4983, 0.5052, 0.6223], ["Ga", 0.668, 0.8333, 0.621], ["Ga", 0.4987, 1.0, 0.6224], ["Ga", 0.664, 0.3303, 0.6251], ["Ga", 0.8361, 0.6673, 0.6254], ["Ga", 0.8341, 0.1679, 0.6218], ["N", 0.1627, 0.6682, 0.6101], ["N", 0.3326, 0.0006, 0.6081], ["N", 0.1612, 0.1602, 0.6067], ["N", 0.3276, 0.4974, 0.6089], ["N", 0.4949, 0.8286, 0.61], ["N", 0.5015, 0.3369, 0.6096], ["N", 0.6711, 0.6674, 0.6084], ["N", 0.8338, 0.0014, 0.6081], ["N", 0.6661, 0.1669, 0.6091], ["N", 0.8321, 0.497, 0.6108], ["N", 0.0008, 0.8314, 0.6097], ["N", 0.9998, 0.3313, 0.6072], ["Ga", 0.1662, 0.6673, 0.566], ["Ga", 0.3326, 0.9994, 0.5651], ["Ga", 0.1656, 0.1657, 0.5643], ["Ga", 0.3325, 0.4998, 0.5654], ["Ga", 0.4988, 0.8324, 0.5657], ["Ga", 0.501, 0.3341, 0.5656], ["Ga", 0.6681, 0.6667, 0.5653], ["Ga", 0.834, 0.0007, 0.5649], ["Ga", 0.6667, 0.1672, 0.5655], ["Ga", 0.833, 0.4997, 0.5664], ["Ga", 0.0003, 0.8327, 0.5659], ["Ga", 0.0001, 0.3332, 0.5647], ["N", 0.0, 0.5, 0.5512], ["N", 0.1667, 0.8333, 0.5512], ["N", 0.0, 0.0, 0.5512], ["N", 0.1667, 0.3333, 0.5512], ["N", 0.3333, 0.6667, 0.5512], ["N", 0.3333, 0.1667, 0.5512], ["N", 0.5, 0.5, 0.5512], ["N", 0.6667, 0.8333, 0.5512], ["N", 0.5, 0.0, 0.5512], ["N", 0.6667, 0.3333, 0.5512], ["N", 0.8333, 0.6667, 0.5512], ["N", 0.8333, 0.1667, 0.5512], ["Ga", 0.0, 0.5, 0.5077], ["Ga", 0.1667, 0.8333, 0.5077], ["Ga", 0.0, 0.0, 0.5077], ["Ga", 0.1667, 0.3333, 0.5077], ["Ga", 0.3333, 0.6667, 0.5077], ["Ga", 0.3333, 0.1667, 0.5077], ["Ga", 0.5, 0.5, 0.5077], ["Ga", 0.6667, 0.8333, 0.5077], ["Ga", 0.5, 0.0, 0.5077], ["Ga", 0.6667, 0.3333, 0.5077], ["Ga", 0.8333, 0.6667, 0.5077], ["Ga", 0.8333, 0.1667, 0.5077], ["N", 0.1667, 0.6667, 0.4935], ["N", 0.3333, 1.0, 0.4935], ["N", 0.1667, 0.1667, 0.4935], ["N", 0.3333, 0.5, 0.4935], ["N", 0.5, 0.8333, 0.4935], ["N", 0.5, 0.3333, 0.4935], ["N", 0.6667, 0.6667, 0.4935], ["N", 0.8333, 1.0, 0.4935], ["N", 0.6667, 0.1667, 0.4935], ["N", 0.8333, 0.5, 0.4935], ["N", 0.0, 0.8333, 0.4935], ["N", 1.0, 0.3333, 0.4935], ["Ga", 0.1667, 0.6667, 0.45], ["Ga", 0.3333, 1.0, 0.45], ["Ga", 0.1667, 0.1667, 0.45], ["Ga", 0.3333, 0.5, 0.45], ["Ga", 0.5, 0.8333, 0.45], ["Ga", 0.5, 0.3333, 0.45], ["Ga", 0.6667, 0.6667, 0.45], ["Ga", 0.8333, 1.0, 0.45], ["Ga", 0.6667, 0.1667, 0.45], ["Ga", 0.8333, 0.5, 0.45], ["Ga", 0.0, 0.8333, 0.45], ["Ga", 1.0, 0.3333, 0.45], ["N", 0.0, 0.5, 0.4358], ["N", 0.1667, 0.8333, 0.4358], ["N", 0.0, 0.0, 0.4358], ["N", 0.1667, 0.3333, 0.4358], ["N", 0.3333, 0.6667, 0.4358], ["N", 0.3333, 0.1667, 0.4358], ["N", 0.5, 0.5, 0.4358], ["N", 0.6667, 0.8333, 0.4358], ["N", 0.5, 0.0, 0.4358], ["N", 0.6667, 0.3333, 0.4358], ["N", 0.8333, 0.6667, 0.4358], ["N", 0.8333, 0.1667, 0.4358], ["Ga", 0.0, 0.5, 0.3924], ["Ga", 0.1667, 0.8333, 0.3924], ["Ga", 0.0, 0.0, 0.3924], ["Ga", 0.1667, 0.3333, 0.3924], ["Ga", 0.3333, 0.6667, 0.3924], ["Ga", 0.3333, 0.1667, 0.3924], ["Ga", 0.5, 0.5, 0.3924], ["Ga", 0.6667, 0.8333, 0.3924], ["Ga", 0.5, 0.0, 0.3924], ["Ga", 0.6667, 0.3333, 0.3924], ["Ga", 0.8333, 0.6667, 0.3924], ["Ga", 0.8333, 0.1667, 0.3924], ["N", 0.1667, 0.6667, 0.3781], ["N", 0.3333, 1.0, 0.3781], ["N", 0.1667, 0.1667, 0.3781], ["N", 0.3333, 0.5, 0.3781], ["N", 0.5, 0.8333, 0.3781], ["N", 0.5, 0.3333, 0.3781], ["N", 0.6667, 0.6667, 0.3781], ["N", 0.8333, 1.0, 0.3781], ["N", 0.6667, 0.1667, 0.3781], ["N", 0.8333, 0.5, 0.3781], ["N", 0.0, 0.8333, 0.3781], ["N", 1.0, 0.3333, 0.3781], ["H", 0.3333, 1.0, 0.3555], ["H", 0.1667, 0.1667, 0.3555], ["H", 0.3333, 0.5, 0.3555], ["H", 0.5, 0.8333, 0.3555], ["H", 0.6667, 0.6667, 0.3555], ["H", 0.6667, 0.1667, 0.3555], ["H", 0.8333, 0.5, 0.3555], ["H", 0.0, 0.8333, 0.3555], ["H", 1.0, 0.3333, 0.3555], ["Ga", 0.0043, 0.506, 0.0026], ["Ga", 0.1706, 0.835, 0.0016], ["Ga", 0.9978, 0.998, 0.9999], ["Ga", 0.17, 0.3317, 0.0], ["Ga", 0.3381, 0.6708, 0.9994], ["Ga", 0.3328, 0.1652, 0.9993], ["Ga", 0.4998, 0.5039, 0.9996], ["Ga", 0.6653, 0.837, 0.0019], ["Ga", 0.5034, 0.0042, 0.002], ["Ga", 0.6694, 0.3381, 0.9975], ["Ga", 0.8326, 0.6656, 0.001], ["Ga", 0.8372, 0.17, 0.9995], ["N", 0.1732, 0.6699, 0.0153], ["N", 0.3359, 0.0035, 0.0147], ["N", 0.1668, 0.1637, 0.014], ["N", 0.3327, 0.5016, 0.014], ["N", 0.4996, 0.8361, 0.0156], ["N", 0.5003, 0.3347, 0.0124], ["N", 0.6662, 0.6688, 0.0146], ["N", 0.8347, 0.0034, 0.0145], ["N", 0.6708, 0.173, 0.0136], ["N", 0.8333, 0.4995, 0.0145], ["N", 0.0013, 0.8331, 0.0142], ["N", 0.004, 0.3364, 0.014], ["Ga", 0.1684, 0.6673, 0.0582], ["Ga", 0.3337, 0.0008, 0.058], ["Ga", 0.1668, 0.1662, 0.0575], ["Ga", 0.3332, 0.5004, 0.0574], ["Ga", 0.4995, 0.8332, 0.0583], ["Ga", 0.5003, 0.3335, 0.0568], ["Ga", 0.6663, 0.6667, 0.0578], ["Ga", 0.8338, 0.0008, 0.0578], ["Ga", 0.6679, 0.1683, 0.0573], ["Ga", 0.8326, 0.4993, 0.0578], ["Ga", 0.0001, 0.8334, 0.0577], ["Ga", 0.0007, 0.3334, 0.0576], ["N", 0.0, 0.5, 0.0719], ["N", 0.1667, 0.8333, 0.0719], ["N", 0.0, 0.0, 0.0719], ["N", 0.1667, 0.3333, 0.0719], ["N", 0.3333, 0.6667, 0.0719], ["N", 0.3333, 0.1667, 0.0719], ["N", 0.5, 0.5, 0.0719], ["N", 0.6667, 0.8333, 0.0719], ["N", 0.5, 0.0, 0.0719], ["N", 0.6667, 0.3333, 0.0719], ["N", 0.8333, 0.6667, 0.0719], ["N", 0.8333, 0.1667, 0.0719], ["Ga", 0.0, 0.5, 0.1153], ["Ga", 0.1667, 0.8333, 0.1153], ["Ga", 0.0, 0.0, 0.1153], ["Ga", 0.1667, 0.3333, 0.1153], ["Ga", 0.3333, 0.6667, 0.1153], ["Ga", 0.3333, 0.1667, 0.1153], ["Ga", 0.5, 0.5, 0.1153], ["Ga", 0.6667, 0.8333, 0.1153], ["Ga", 0.5, 0.0, 0.1153], ["Ga", 0.6667, 0.3333, 0.1153], ["Ga", 0.8333, 0.6667, 0.1153], ["Ga", 0.8333, 0.1667, 0.1153], ["N", 0.1667, 0.6667, 0.1296], ["N", 0.3333, 1.0, 0.1296], ["N", 0.1667, 0.1667, 0.1296], ["N", 0.3333, 0.5, 0.1296], ["N", 0.5, 0.8333, 0.1296], ["N", 0.5, 0.3333, 0.1296], ["N", 0.6667, 0.6667, 0.1296], ["N", 0.8333, 1.0, 0.1296], ["N", 0.6667, 0.1667, 0.1296], ["N", 0.8333, 0.5, 0.1296], ["N", 0.0, 0.8333, 0.1296], ["N", 1.0, 0.3333, 0.1296], ["Ga", 0.1667, 0.6667, 0.173], ["Ga", 0.3333, 1.0, 0.173], ["Ga", 0.1667, 0.1667, 0.173], ["Ga", 0.3333, 0.5, 0.173], ["Ga", 0.5, 0.8333, 0.173], ["Ga", 0.5, 0.3333, 0.173], ["Ga", 0.6667, 0.6667, 0.173], ["Ga", 0.8333, 1.0, 0.173], ["Ga", 0.6667, 0.1667, 0.173], ["Ga", 0.8333, 0.5, 0.173], ["Ga", 0.0, 0.8333, 0.173], ["Ga", 1.0, 0.3333, 0.173], ["N", 0.0, 0.5, 0.1872], ["N", 0.1667, 0.8333, 0.1872], ["N", 0.0, 0.0, 0.1872], ["N", 0.1667, 0.3333, 0.1872], ["N", 0.3333, 0.6667, 0.1872], ["N", 0.3333, 0.1667, 0.1872], ["N", 0.5, 0.5, 0.1872], ["N", 0.6667, 0.8333, 0.1872], ["N", 0.5, 0.0, 0.1872], ["N", 0.6667, 0.3333, 0.1872], ["N", 0.8333, 0.6667, 0.1872], ["N", 0.8333, 0.1667, 0.1872], ["Ga", 0.0, 0.5, 0.2307], ["Ga", 0.1667, 0.8333, 0.2307], ["Ga", 0.0, 0.0, 0.2307], ["Ga", 0.1667, 0.3333, 0.2307], ["Ga", 0.3333, 0.6667, 0.2307], ["Ga", 0.3333, 0.1667, 0.2307], ["Ga", 0.5, 0.5, 0.2307], ["Ga", 0.6667, 0.8333, 0.2307], ["Ga", 0.5, 0.0, 0.2307], ["Ga", 0.6667, 0.3333, 0.2307], ["Ga", 0.8333, 0.6667, 0.2307], ["Ga", 0.8333, 0.1667, 0.2307], ["N", 0.1667, 0.6667, 0.2449], ["N", 0.3333, 1.0, 0.2449], ["N", 0.1667, 0.1667, 0.2449], ["N", 0.3333, 0.5, 0.2449], ["N", 0.5, 0.8333, 0.2449], ["N", 0.5, 0.3333, 0.2449], ["N", 0.6667, 0.6667, 0.2449], ["N", 0.8333, 1.0, 0.2449], ["N", 0.6667, 0.1667, 0.2449], ["N", 0.8333, 0.5, 0.2449], ["N", 0.0, 0.8333, 0.2449], ["N", 1.0, 0.3333, 0.2449], ["H", 0.3333, 1.0, 0.2676], ["H", 0.1667, 0.1667, 0.2676], ["H", 0.3333, 0.5, 0.2676], ["H", 0.5, 0.8333, 0.2676], ["H", 0.6667, 0.6667, 0.2676], ["H", 0.6667, 0.1667, 0.2676], ["H", 0.8333, 0.5, 0.2676], ["H", 0.0, 0.8333, 0.2676], ["H", 1.0, 0.3333, 0.2676], ["O", 0.1668, 0.8662, 0.7362], ["O", 0.9856, 0.9858, 0.8523], ["O", 0.7468, 0.8646, 0.8958], ["O", 0.381, 0.6942, 0.958], ["Be", 0.421, 0.7388, 0.9032], ["Be", 0.705, 0.3453, 0.8284], ["Be", 0.5197, 0.8579, 0.9503], ["O", 0.0048, 0.6415, 0.7731], ["Tm", 0.9745, 0.3236, 0.7928], ["Tm", 0.017, 0.8251, 0.6964], ["Be", 0.9165, 0.0472, 0.834], ["Tm", 0.339, 0.152, 0.7432], ["Be", 0.2532, 0.5269, 0.7892], ["Be", 0.0562, 0.8027, 0.9001], ["Be", 0.3425, 0.9985, 0.6758], ["O", 0.3695, 0.1059, 0.7882], ["O", 0.6831, 0.1623, 0.7055], ["Tm", 0.3847, 0.9264, 0.8017], ["O", 0.6669, 0.3447, 0.9555], ["Tm", 0.4089, 0.3919, 0.8221], ["Be", 0.5323, 0.2225, 0.7909], ["O", 0.6855, 0.858, 0.6616], ["O", 0.4679, 0.915, 0.7588], ["Be", 0.155, 0.5712, 0.6807], ["Be", 0.5242, 0.5626, 0.8822], ["Tm", 0.6695, 0.1325, 0.7529], ["Tm", 0.0256, 0.6535, 0.8219], ["O", 0.8024, 0.5238, 0.7196], ["O", 0.4821, 0.506, 0.9589], ["O", 0.1916, 0.8253, 0.9612], ["Tm", 0.8554, 0.388, 0.6996], ["O", 0.5893, 0.36, 0.8124], ["O", 0.4258, 0.5768, 0.7965], ["Be", 0.5638, 0.1608, 0.6839], ["O", 0.4574, 0.624, 0.9085], ["O", 0.5083, 0.5491, 0.6618], ["Tm", 0.4854, 0.3478, 0.93], ["O", 0.6077, 0.1207, 0.8012], ["O", 0.8622, 0.3692, 0.9106], ["O", 0.8616, 0.7167, 0.8163], ["Tm", 0.0331, 0.8529, 0.7731], ["Be", 0.1343, 0.6757, 0.881], ["Tm", 0.3048, 0.608, 0.8421], ["O", 0.0878, 0.5489, 0.8585], ["Tm", 0.3398, 0.9842, 0.9312], ["Be", 0.5151, 0.8076, 0.7529], ["O", 0.1293, 0.2748, 0.6611], ["Be", 0.1101, 0.6818, 0.947], ["O", 0.8104, 0.0072, 0.7057], ["O", 0.6286, 0.6637, 0.7153], ["O", 0.8965, 0.7433, 0.9054], ["O", 0.7728, 0.9348, 0.8166], ["O", 0.852, 0.1961, 0.9586], ["Be", 0.2471, 0.3567, 0.8864], ["O", 0.6256, 0.5067, 0.9011], ["O", 0.022, 0.4604, 0.6632], ["O", 0.1721, 0.4248, 0.8158], ["O", 0.9793, 0.9842, 0.9588], ["O", 0.356, 0.463, 0.8638], ["Tm", 0.6586, 0.7037, 0.8058], ["Tm", 0.2105, 0.7009, 0.7491], ["Be", 0.3563, 0.2242, 0.6911], ["O", 0.651, 0.8469, 0.961], ["Tm", 0.6879, 0.1768, 0.93], ["O", 0.731, 0.094, 0.8878], ["O", 0.1929, 0.8731, 0.6669], ["O", 0.676, 0.2552, 0.8566], ["O", 0.2507, 0.1871, 0.8278], ["O", 0.1629, 0.3092, 0.9592], ["O", 0.1218, 0.0772, 0.7706], ["O", 0.1595, 0.4595, 0.7603], ["O", 0.2933, 0.1701, 0.6598], ["O", 0.8983, 0.8494, 0.7364], ["Be", 0.1441, 0.1455, 0.6733], ["O", 0.4376, 0.3576, 0.7127], ["O", 0.4138, 0.1176, 0.7008], ["Be", 0.5346, 0.1655, 0.8744], ["O", 0.6642, 0.8362, 0.7645], ["O", 0.3019, 0.652, 0.6663], ["O", 0.4785, 0.8545, 0.8384], ["O", 0.0071, 0.2934, 0.7103], ["O", 0.3217, 0.1448, 0.9569], ["Be", 0.4018, 0.8836, 0.8636], ["Tm", 0.9333, 0.3326, 0.8688], ["Tm", 0.0275, 0.3673, 0.9384], ["O", 0.0934, 0.3223, 0.896], ["Tm", 0.1879, 0.0027, 0.8529], ["O", 0.1707, 0.8769, 0.8122], ["O", 0.985, 0.9858, 0.6656], ["O", 0.5102, 0.1736, 0.9081], ["Tm", 0.4525, 0.5036, 0.7484], ["O", 0.0259, 0.5361, 0.9616], ["Tm", 0.8042, 0.8197, 0.9378], ["Be", 0.2492, 0.1619, 0.7935], ["O", 0.0995, 0.5614, 0.7132], ["O", 0.8512, 0.6699, 0.6667], ["Tm", 0.6755, 0.0605, 0.8394], ["Tm", 0.8286, 0.7769, 0.8641], ["Tm", 0.8194, 0.5358, 0.9242], ["O", 0.6562, 0.3242, 0.6676], ["Be", 0.4428, 0.6045, 0.9429], ["O", 0.6714, 0.6033, 0.7659], ["Be", 0.8296, 0.9464, 0.6764], ["Tm", 0.9951, 0.0999, 0.7337], ["Tm", 0.1459, 0.1357, 0.9316], ["O", 0.3049, 0.2756, 0.9029], ["O", 0.5231, 0.8894, 0.9143], ["O", 0.4111, 0.0262, 0.86], ["Tm", 0.7817, 0.4808, 0.7663], ["O", 0.589, 0.2686, 0.7575], ["O", 0.0734, 0.7722, 0.8653], ["O", 0.2542, 0.6826, 0.7983], ["O", 0.348, 0.3165, 0.775], ["O", 0.4852, 0.0224, 0.6624], ["Be", 0.0143, 0.2965, 0.6745], ["O", 0.8171, 0.6556, 0.9608], ["O", 0.8789, 0.3538, 0.7503], ["Tm", 0.5042, 0.7103, 0.6866], ["O", 0.512, 0.9983, 0.9607], ["O", 0.3097, 0.7472, 0.8819], ["O", 0.0806, 0.675, 0.9138], ["Be", 0.6722, 0.9441, 0.8987], ["O", 0.4119, 0.6818, 0.7335], ["O", 0.8534, 0.1895, 0.663], ["O", 0.8571, 0.1126, 0.7698], ["O", 0.8599, 0.4173, 0.8153], ["O", 0.1748, 0.1305, 0.708], ["O", 0.6065, 0.6374, 0.8511], ["Be", 0.772, 0.1071, 0.6908], ["Be", 0.7715, 0.9672, 0.7829], ["Be", 0.0599, 0.4195, 0.733], ["O", 0.9057, 0.1841, 0.8338], ["Tm", 0.6458, 0.5096, 0.6892], ["Be", 0.7304, 0.7428, 0.7419], ["O", 0.1667, 0.9683, 0.9056]]}, "structure_after_r2scan": {"lattice_angstrom": [[9.567, 5.524, 0.0], [-9.567, 5.524, 0.0], [0.0, 0.0, 45.033]], "sites_fractional": [["Ga", 0.9989, 0.4931, 0.6233], ["Ga", 0.1705, 0.8389, 0.625], ["Ga", 0.9967, 0.9966, 0.6215], ["Ga", 0.1642, 0.3255, 0.6223], ["Ga", 0.3246, 0.6608, 0.6238], ["Ga", 0.3307, 0.1695, 0.6211], ["Ga", 0.4993, 0.5055, 0.6225], ["Ga", 0.668, 0.8329, 0.6205], ["Ga", 0.5001, 0.9991, 0.6221], ["Ga", 0.6629, 0.3297, 0.6254], ["Ga", 0.838, 0.6692, 0.6259], ["Ga", 0.8347, 0.1677, 0.6219], ["N", 0.162, 0.6674, 0.6101], ["N", 0.3342, 0.0022, 0.6085], ["N", 0.162, 0.1611, 0.6068], ["N", 0.3282, 0.497, 0.6089], ["N", 0.4948, 0.828, 0.6094], ["N", 0.5013, 0.3369, 0.6094], ["N", 0.6723, 0.6677, 0.6083], ["N", 0.8334, 0.0016, 0.6075], ["N", 0.6669, 0.1671, 0.6091], ["N", 0.8319, 0.497, 0.6112], ["N", 0.0023, 0.8321, 0.6094], ["N", 0.0008, 0.3316, 0.6075], ["Ga", 0.1659, 0.6671, 0.5661], ["Ga", 0.3328, 0.9999, 0.5654], ["Ga", 0.1658, 0.166, 0.5645], ["Ga", 0.3324, 0.4995, 0.5655], ["Ga", 0.4988, 0.8323, 0.5656], ["Ga", 0.5009, 0.3342, 0.5658], ["Ga", 0.6683, 0.6666, 0.5654], ["Ga", 0.8339, 0.0008, 0.5648], ["Ga", 0.6669, 0.1674, 0.5656], ["Ga", 0.8329, 0.4997, 0.5667], ["Ga", 0.0003, 0.8326, 0.5659], ["Ga", 0.0004, 0.3333, 0.565], ["N", 0.0, 0.5, 0.5512], ["N", 0.1667, 0.8333, 0.5512], ["N", 0.0, 0.0, 0.5512], ["N", 0.1667, 0.3333, 0.5512], ["N", 0.3333, 0.6667, 0.5512], ["N", 0.3333, 0.1667, 0.5512], ["N", 0.5, 0.5, 0.5512], ["N", 0.6667, 0.8333, 0.5512], ["N", 0.5, 0.0, 0.5512], ["N", 0.6667, 0.3333, 0.5512], ["N", 0.8333, 0.6667, 0.5512], ["N", 0.8333, 0.1667, 0.5512], ["Ga", 0.0, 0.5, 0.5077], ["Ga", 0.1667, 0.8333, 0.5077], ["Ga", 0.0, 0.0, 0.5077], ["Ga", 0.1667, 0.3333, 0.5077], ["Ga", 0.3333, 0.6667, 0.5077], ["Ga", 0.3333, 0.1667, 0.5077], ["Ga", 0.5, 0.5, 0.5077], ["Ga", 0.6667, 0.8333, 0.5077], ["Ga", 0.5, 0.0, 0.5077], ["Ga", 0.6667, 0.3333, 0.5077], ["Ga", 0.8333, 0.6667, 0.5077], ["Ga", 0.8333, 0.1667, 0.5077], ["N", 0.1667, 0.6667, 0.4935], ["N", 0.3333, 1.0, 0.4935], ["N", 0.1667, 0.1667, 0.4935], ["N", 0.3333, 0.5, 0.4935], ["N", 0.5, 0.8333, 0.4935], ["N", 0.5, 0.3333, 0.4935], ["N", 0.6667, 0.6667, 0.4935], ["N", 0.8333, 1.0, 0.4935], ["N", 0.6667, 0.1667, 0.4935], ["N", 0.8333, 0.5, 0.4935], ["N", 0.0, 0.8333, 0.4935], ["N", 1.0, 0.3333, 0.4935], ["Ga", 0.1667, 0.6667, 0.45], ["Ga", 0.3333, 1.0, 0.45], ["Ga", 0.1667, 0.1667, 0.45], ["Ga", 0.3333, 0.5, 0.45], ["Ga", 0.5, 0.8333, 0.45], ["Ga", 0.5, 0.3333, 0.45], ["Ga", 0.6667, 0.6667, 0.45], ["Ga", 0.8333, 1.0, 0.45], ["Ga", 0.6667, 0.1667, 0.45], ["Ga", 0.8333, 0.5, 0.45], ["Ga", 0.0, 0.8333, 0.45], ["Ga", 1.0, 0.3333, 0.45], ["N", 0.0, 0.5, 0.4358], ["N", 0.1667, 0.8333, 0.4358], ["N", 0.0, 0.0, 0.4358], ["N", 0.1667, 0.3333, 0.4358], ["N", 0.3333, 0.6667, 0.4358], ["N", 0.3333, 0.1667, 0.4358], ["N", 0.5, 0.5, 0.4358], ["N", 0.6667, 0.8333, 0.4358], ["N", 0.5, 0.0, 0.4358], ["N", 0.6667, 0.3333, 0.4358], ["N", 0.8333, 0.6667, 0.4358], ["N", 0.8333, 0.1667, 0.4358], ["Ga", 0.0, 0.5, 0.3924], ["Ga", 0.1667, 0.8333, 0.3924], ["Ga", 0.0, 0.0, 0.3924], ["Ga", 0.1667, 0.3333, 0.3924], ["Ga", 0.3333, 0.6667, 0.3924], ["Ga", 0.3333, 0.1667, 0.3924], ["Ga", 0.5, 0.5, 0.3924], ["Ga", 0.6667, 0.8333, 0.3924], ["Ga", 0.5, 0.0, 0.3924], ["Ga", 0.6667, 0.3333, 0.3924], ["Ga", 0.8333, 0.6667, 0.3924], ["Ga", 0.8333, 0.1667, 0.3924], ["N", 0.1667, 0.6667, 0.3781], ["N", 0.3333, 1.0, 0.3781], ["N", 0.1667, 0.1667, 0.3781], ["N", 0.3333, 0.5, 0.3781], ["N", 0.5, 0.8333, 0.3781], ["N", 0.5, 0.3333, 0.3781], ["N", 0.6667, 0.6667, 0.3781], ["N", 0.8333, 1.0, 0.3781], ["N", 0.6667, 0.1667, 0.3781], ["N", 0.8333, 0.5, 0.3781], ["N", 0.0, 0.8333, 0.3781], ["N", 1.0, 0.3333, 0.3781], ["H", 0.3333, 1.0, 0.3555], ["H", 0.1667, 0.1667, 0.3555], ["H", 0.3333, 0.5, 0.3555], ["H", 0.5, 0.8333, 0.3555], ["H", 0.6667, 0.6667, 0.3555], ["H", 0.6667, 0.1667, 0.3555], ["H", 0.8333, 0.5, 0.3555], ["H", 0.0, 0.8333, 0.3555], ["H", 1.0, 0.3333, 0.3555], ["Ga", 0.0035, 0.5051, 0.0027], ["Ga", 0.1701, 0.8341, 0.0018], ["Ga", 0.9972, 0.9968, 0.9996], ["Ga", 0.1696, 0.3306, 0.9999], ["Ga", 0.338, 0.67, 0.9993], ["Ga", 0.3314, 0.1636, 0.9987], ["Ga", 0.4996, 0.5032, 0.9994], ["Ga", 0.6654, 0.8368, 0.0018], ["Ga", 0.5028, 0.0031, 0.0016], ["Ga", 0.6689, 0.3365, 0.9972], ["Ga", 0.8323, 0.6642, 0.0011], ["Ga", 0.8371, 0.1695, 0.9993], ["N", 0.1729, 0.6689, 0.0153], ["N", 0.3358, 0.003, 0.0146], ["N", 0.1662, 0.1626, 0.0139], ["N", 0.3326, 0.5009, 0.0139], ["N", 0.4992, 0.8353, 0.0156], ["N", 0.4998, 0.3336, 0.0122], ["N", 0.6661, 0.6684, 0.0145], ["N", 0.8348, 0.0031, 0.0144], ["N", 0.6705, 0.1718, 0.0135], ["N", 0.8324, 0.4979, 0.0146], ["N", 0.001, 0.8323, 0.0143], ["N", 0.0041, 0.3359, 0.014], ["Ga", 0.1684, 0.6672, 0.0581], ["Ga", 0.3338, 0.001, 0.0578], ["Ga", 0.1667, 0.1659, 0.0573], ["Ga", 0.3331, 0.5004, 0.0573], ["Ga", 0.4994, 0.8332, 0.0582], ["Ga", 0.5002, 0.3332, 0.0565], ["Ga", 0.6662, 0.6667, 0.0577], ["Ga", 0.8338, 0.0009, 0.0576], ["Ga", 0.6677, 0.1682, 0.0571], ["Ga", 0.8323, 0.4991, 0.0578], ["Ga", 0.0, 0.8334, 0.0576], ["Ga", 0.0007, 0.3333, 0.0574], ["N", 0.0, 0.5, 0.0719], ["N", 0.1667, 0.8333, 0.0719], ["N", 0.0, 0.0, 0.0719], ["N", 0.1667, 0.3333, 0.0719], ["N", 0.3333, 0.6667, 0.0719], ["N", 0.3333, 0.1667, 0.0719], ["N", 0.5, 0.5, 0.0719], ["N", 0.6667, 0.8333, 0.0719], ["N", 0.5, 0.0, 0.0719], ["N", 0.6667, 0.3333, 0.0719], ["N", 0.8333, 0.6667, 0.0719], ["N", 0.8333, 0.1667, 0.0719], ["Ga", 0.0, 0.5, 0.1153], ["Ga", 0.1667, 0.8333, 0.1153], ["Ga", 0.0, 0.0, 0.1153], ["Ga", 0.1667, 0.3333, 0.1153], ["Ga", 0.3333, 0.6667, 0.1153], ["Ga", 0.3333, 0.1667, 0.1153], ["Ga", 0.5, 0.5, 0.1153], ["Ga", 0.6667, 0.8333, 0.1153], ["Ga", 0.5, 0.0, 0.1153], ["Ga", 0.6667, 0.3333, 0.1153], ["Ga", 0.8333, 0.6667, 0.1153], ["Ga", 0.8333, 0.1667, 0.1153], ["N", 0.1667, 0.6667, 0.1296], ["N", 0.3333, 1.0, 0.1296], ["N", 0.1667, 0.1667, 0.1296], ["N", 0.3333, 0.5, 0.1296], ["N", 0.5, 0.8333, 0.1296], ["N", 0.5, 0.3333, 0.1296], ["N", 0.6667, 0.6667, 0.1296], ["N", 0.8333, 1.0, 0.1296], ["N", 0.6667, 0.1667, 0.1296], ["N", 0.8333, 0.5, 0.1296], ["N", 0.0, 0.8333, 0.1296], ["N", 1.0, 0.3333, 0.1296], ["Ga", 0.1667, 0.6667, 0.173], ["Ga", 0.3333, 1.0, 0.173], ["Ga", 0.1667, 0.1667, 0.173], ["Ga", 0.3333, 0.5, 0.173], ["Ga", 0.5, 0.8333, 0.173], ["Ga", 0.5, 0.3333, 0.173], ["Ga", 0.6667, 0.6667, 0.173], ["Ga", 0.8333, 1.0, 0.173], ["Ga", 0.6667, 0.1667, 0.173], ["Ga", 0.8333, 0.5, 0.173], ["Ga", 0.0, 0.8333, 0.173], ["Ga", 1.0, 0.3333, 0.173], ["N", 0.0, 0.5, 0.1872], ["N", 0.1667, 0.8333, 0.1872], ["N", 0.0, 0.0, 0.1872], ["N", 0.1667, 0.3333, 0.1872], ["N", 0.3333, 0.6667, 0.1872], ["N", 0.3333, 0.1667, 0.1872], ["N", 0.5, 0.5, 0.1872], ["N", 0.6667, 0.8333, 0.1872], ["N", 0.5, 0.0, 0.1872], ["N", 0.6667, 0.3333, 0.1872], ["N", 0.8333, 0.6667, 0.1872], ["N", 0.8333, 0.1667, 0.1872], ["Ga", 0.0, 0.5, 0.2307], ["Ga", 0.1667, 0.8333, 0.2307], ["Ga", 0.0, 0.0, 0.2307], ["Ga", 0.1667, 0.3333, 0.2307], ["Ga", 0.3333, 0.6667, 0.2307], ["Ga", 0.3333, 0.1667, 0.2307], ["Ga", 0.5, 0.5, 0.2307], ["Ga", 0.6667, 0.8333, 0.2307], ["Ga", 0.5, 0.0, 0.2307], ["Ga", 0.6667, 0.3333, 0.2307], ["Ga", 0.8333, 0.6667, 0.2307], ["Ga", 0.8333, 0.1667, 0.2307], ["N", 0.1667, 0.6667, 0.2449], ["N", 0.3333, 1.0, 0.2449], ["N", 0.1667, 0.1667, 0.2449], ["N", 0.3333, 0.5, 0.2449], ["N", 0.5, 0.8333, 0.2449], ["N", 0.5, 0.3333, 0.2449], ["N", 0.6667, 0.6667, 0.2449], ["N", 0.8333, 1.0, 0.2449], ["N", 0.6667, 0.1667, 0.2449], ["N", 0.8333, 0.5, 0.2449], ["N", 0.0, 0.8333, 0.2449], ["N", 1.0, 0.3333, 0.2449], ["H", 0.3333, 1.0, 0.2676], ["H", 0.1667, 0.1667, 0.2676], ["H", 0.3333, 0.5, 0.2676], ["H", 0.5, 0.8333, 0.2676], ["H", 0.6667, 0.6667, 0.2676], ["H", 0.6667, 0.1667, 0.2676], ["H", 0.8333, 0.5, 0.2676], ["H", 0.0, 0.8333, 0.2676], ["H", 1.0, 0.3333, 0.2676], ["O", 0.1612, 0.8635, 0.7368], ["O", 0.9788, 0.9764, 0.8517], ["O", 0.7448, 0.8574, 0.8954], ["O", 0.3794, 0.6916, 0.9577], ["Be", 0.4206, 0.7367, 0.9037], ["Be", 0.7005, 0.3365, 0.8286], ["Be", 0.5192, 0.8561, 0.9504], ["O", 0.0001, 0.6328, 0.7734], ["Tm", 0.967, 0.3162, 0.792], ["Tm", 0.0305, 0.8513, 0.6975], ["Be", 0.9098, 0.0377, 0.8332], ["Tm", 0.3304, 0.1427, 0.7422], ["Be", 0.249, 0.5215, 0.79], ["Be", 0.0522, 0.7966, 0.9002], ["Be", 0.3494, 0.9881, 0.6762], ["O", 0.3613, 0.0978, 0.7879], ["O", 0.6842, 0.1602, 0.7053], ["Tm", 0.3774, 0.9203, 0.8024], ["O", 0.6659, 0.3399, 0.9552], ["Tm", 0.4073, 0.383, 0.8215], ["Be", 0.5237, 0.2127, 0.79], ["O", 0.6844, 0.8594, 0.6608], ["O", 0.45, 0.9027, 0.7585], ["Be", 0.1559, 0.571, 0.6797], ["Be", 0.523, 0.5564, 0.8821], ["Tm", 0.6586, 0.1231, 0.753], ["Tm", 0.025, 0.6438, 0.8223], ["O", 0.7961, 0.5149, 0.7214], ["O", 0.4811, 0.5034, 0.9587], ["O", 0.1909, 0.8231, 0.9616], ["Tm", 0.8627, 0.3854, 0.7048], ["O", 0.5903, 0.3548, 0.8108], ["O", 0.4181, 0.5676, 0.7971], ["Be", 0.5687, 0.158, 0.6834], ["O", 0.4532, 0.6187, 0.9083], ["O", 0.5118, 0.5505, 0.6618], ["Tm", 0.4844, 0.3425, 0.9298], ["O", 0.5994, 0.1124, 0.8011], ["O", 0.8626, 0.3628, 0.9098], ["O", 0.8559, 0.7057, 0.8154], ["Tm", 0.0213, 0.8434, 0.7748], ["Be", 0.1339, 0.6719, 0.8815], ["Tm", 0.3044, 0.6024, 0.8427], ["O", 0.0901, 0.5448, 0.86], ["Tm", 0.3347, 0.9785, 0.9305], ["Be", 0.5036, 0.8, 0.7528], ["O", 0.1319, 0.2777, 0.662], ["Be", 0.1095, 0.6799, 0.9475], ["O", 0.8075, 0.003, 0.7049], ["O", 0.6252, 0.6602, 0.7152], ["O", 0.8931, 0.7351, 0.9056], ["O", 0.7667, 0.9252, 0.8164], ["O", 0.8522, 0.1964, 0.9586], ["Be", 0.2452, 0.3454, 0.8856], ["O", 0.6242, 0.5034, 0.901], ["O", 0.0192, 0.4595, 0.6638], ["O", 0.1609, 0.4227, 0.8163], ["O", 0.9769, 0.9794, 0.9587], ["O", 0.3518, 0.4531, 0.8634], ["Tm", 0.6516, 0.6974, 0.8058], ["Tm", 0.2059, 0.699, 0.75], ["Be", 0.3914, 0.2354, 0.6883], ["O", 0.6506, 0.8461, 0.9611], ["Tm", 0.6862, 0.1689, 0.9292], ["O", 0.7337, 0.0894, 0.8874], ["O", 0.1979, 0.8756, 0.6666], ["O", 0.6665, 0.2456, 0.8566], ["O", 0.2471, 0.1805, 0.8276], ["O", 0.1616, 0.3066, 0.9592], ["O", 0.1143, 0.0693, 0.7712], ["O", 0.1663, 0.4521, 0.7599], ["O", 0.2996, 0.1829, 0.6605], ["O", 0.8892, 0.8459, 0.7381], ["Be", 0.1484, 0.1488, 0.6743], ["O", 0.4339, 0.3507, 0.7122], ["O", 0.4161, 0.112, 0.6998], ["Be", 0.5275, 0.1588, 0.8744], ["O", 0.6509, 0.8304, 0.7647], ["O", 0.3018, 0.651, 0.6653], ["O", 0.4743, 0.8478, 0.8387], ["O", 0.0146, 0.2917, 0.7112], ["O", 0.3177, 0.1412, 0.9565], ["Be", 0.3994, 0.8782, 0.864], ["Tm", 0.9367, 0.3267, 0.8678], ["Tm", 0.0281, 0.3674, 0.938], ["O", 0.0922, 0.3088, 0.8963], ["Tm", 0.1816, 0.9963, 0.8531], ["O", 0.1636, 0.8693, 0.8127], ["O", 0.982, 0.9878, 0.6635], ["O", 0.5075, 0.1679, 0.9082], ["Tm", 0.4439, 0.4969, 0.7481], ["O", 0.022, 0.5337, 0.9617], ["Tm", 0.8005, 0.8116, 0.9378], ["Be", 0.2446, 0.1545, 0.7931], ["O", 0.1121, 0.5577, 0.713], ["O", 0.8546, 0.677, 0.667], ["Tm", 0.6711, 0.0542, 0.8395], ["Tm", 0.8248, 0.7661, 0.8639], ["Tm", 0.8216, 0.5298, 0.9246], ["O", 0.6456, 0.3189, 0.6675], ["Be", 0.4383, 0.5991, 0.9427], ["O", 0.6609, 0.5968, 0.7658], ["Be", 0.8297, 0.9479, 0.6751], ["Tm", 0.983, 0.0883, 0.7354], ["Tm", 0.1396, 0.1334, 0.9306], ["O", 0.3052, 0.2662, 0.9021], ["O", 0.526, 0.8875, 0.9143], ["O", 0.4047, 0.0185, 0.8603], ["Tm", 0.7684, 0.4712, 0.7685], ["O", 0.5735, 0.2559, 0.7565], ["O", 0.0687, 0.7645, 0.8656], ["O", 0.2496, 0.6773, 0.7986], ["O", 0.3422, 0.3086, 0.7745], ["O", 0.4914, 0.0144, 0.6626], ["Be", 0.0127, 0.2927, 0.6749], ["O", 0.8163, 0.65, 0.9611], ["O", 0.8519, 0.3359, 0.7533], ["Tm", 0.5047, 0.711, 0.6865], ["O", 0.5096, 0.9952, 0.9605], ["O", 0.309, 0.7458, 0.8831], ["O", 0.0808, 0.672, 0.9144], ["Be", 0.6734, 0.9398, 0.8984], ["O", 0.4056, 0.6756, 0.7328], ["O", 0.8548, 0.1862, 0.663], ["O", 0.8466, 0.1027, 0.7702], ["O", 0.8582, 0.4094, 0.8175], ["O", 0.1451, 0.0917, 0.7077], ["O", 0.6014, 0.6301, 0.8509], ["Be", 0.7674, 0.1011, 0.69], ["Be", 0.7599, 0.9581, 0.7831], ["Be", 0.1056, 0.4272, 0.7289], ["O", 0.9008, 0.1748, 0.8329], ["Tm", 0.657, 0.5172, 0.6892], ["Be", 0.7231, 0.7366, 0.7422], ["O", 0.1594, 0.962, 0.9055]]}, "definitions": "The barrier for holes is the channel's valence edge less the insulator's, and that for electrons is the insulator's conduction edge less the channel's. By our own rule, the glass's valence edge passes over one filled level for every 20 anions, which in oxides usually puts it 0.2 to 0.7 eV under the highest, and with nitrogen can put it further. Its conduction edge passes over up to as many empty levels that are spread over fewer than ten atoms.", "run_times": ["r²SCAN and HSE06 on the channel's crystal in our DFT code (4 atoms): 11 s on 16 vCPUs (Intel Xeon).", "melt, quench and vibrations of the glass with PET-MAD, 6 runs (117 atoms): 2,082 to 2,470 s each on 4 vCPUs (AMD EPYC).", "r²SCAN relaxation of the glass in our DFT code, 6 runs (117 atoms): 96 to 357 s each on 16 vCPUs (AMD EPYC, Intel Xeon).", "levels of the glass in our DFT code, once with HSE06 and twice with dielectric-dependent PBE0, 6 runs (117 atoms): 217 to 625 s each on 16 vCPUs (AMD EPYC, Intel Xeon).", "melt and quench of the insulator on the channel with PET-MAD, 10 runs (303 atoms): 866 to 1,833 s each on 16 vCPUs (AMD EPYC, Intel Xeon).", "r²SCAN relaxation of the stack in our DFT code, 10 runs (393 atoms): 395 to 1,281 s each on 16 vCPUs (AMD EPYC, Intel Xeon)."]}